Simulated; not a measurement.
{"formula": "SiC", "space_group": "R3m", "property": "Seebeck coefficient against doping and temperature", "of": {"carriers": "electrons"}, "method": {"name": "Boltzmann equation at a constant relaxation time, on r²SCAN's bands with spin–orbit coupling", "program": "The DFT code and BoltzTraP2 26.3.1", "known_error": "In our only tests with gaps over 1 eV in r²SCAN, on three oxides and TiCoSb, whose gaps reach 2.2 eV, it fell short of all 14 measured coefficients, typically by a third. Our checks add no k-points between the lines that a note describes, so a value can occasionally be off by several times what they show, above all where many bands cross near an edge, as in a supercell."}, "notes": ["Each mass is that of one parabolic band with as many electrons and the same conductivity or Seebeck coefficient.", "While one sign of carrier conducts, the coefficient depends on how the relaxation time changes with energy, and not on its length. The second set of values has scattering in proportion to the density of states, which in doped crystals missed measurements by more, nearly always falling short, and sometimes had the wrong sign.", "Doping only moves the Fermi level in the static crystal's bands, which is crude at 10²¹ per cm³. Phonon drag and polarons are left out, and whether the crystal can be so doped or so heated isn't calculated.", "The remaining notes are on the crystal's structure and ground state.", "The gap in r²SCAN is typically 20 to 30% too narrow, by our tests."], "caution": "Some of these results are doubtful; see the notes after them.", "structure": {"cell": {"a": 3.079, "c": 143.503}, "sites": [["Si", "3a", 0, 0, 0], ["Si", "3a", 0, 0, 0.0351], ["Si", "3a", 0, 0, 0.0877], ["Si", "3a", 0, 0, 0.1404], ["Si", "3a", 0, 0, 0.193], ["Si", "3a", 0, 0, 0.2456], ["Si", "3a", 0, 0, 0.2983], ["Si", "3a", 0, 0, 0.3509], ["Si", "3a", 0, 0, 0.4035], ["Si", "3a", 0, 0, 0.4386], ["Si", "3a", 0, 0, 0.5088], ["Si", "3a", 0, 0, 0.5439], ["Si", "3a", 0, 0, 0.614], ["Si", "3a", 0, 0, 0.6491], ["Si", "3a", 0, 0, 0.7193], ["Si", "3a", 0, 0, 0.7895], ["Si", "3a", 0, 0, 0.8246], ["Si", "3a", 0, 0, 0.8947], ["Si", "3a", 0, 0, 0.9298], ["C", "3a", 0, 0, 0.0132], ["C", "3a", 0, 0, 0.0483], ["C", "3a", 0, 0, 0.1009], ["C", "3a", 0, 0, 0.1535], ["C", "3a", 0, 0, 0.2062], ["C", "3a", 0, 0, 0.2588], ["C", "3a", 0, 0, 0.3115], ["C", "3a", 0, 0, 0.3641], ["C", "3a", 0, 0, 0.4167], ["C", "3a", 0, 0, 0.4518], ["C", "3a", 0, 0, 0.5219], ["C", "3a", 0, 0, 0.557], ["C", "3a", 0, 0, 0.6272], ["C", "3a", 0, 0, 0.6623], ["C", "3a", 0, 0, 0.7325], ["C", "3a", 0, 0, 0.8026], ["C", "3a", 0, 0, 0.8377], ["C", "3a", 0, 0, 0.9079], ["C", "3a", 0, 0, 0.943]], "relaxed_in": "r²SCAN", "starting_structure": "a calculated one from the Materials Project"}, "values": {"net_doping_per_cm3": [1e+18, 1e+19, 1e+20, 1e+21], "seebeck_coefficient_microvolt_per_K": {"300 K": [-450, -252, -77, -41], "600 K": [-535, -338, -165, -74], "900 K": [-610, -414, -232, -102]}, "seebeck_coefficient_with_scattering_by_density_of_states_microvolt_per_K": {"300 K": [-445, -246, -52, -24], "600 K": [-494, -294, -95, -45], "900 K": [-533, -335, -142, -62]}, "seebeck_coefficient_by_axis_microvolt_per_K": {"a": {"300 K": [-450, -252, -76, -41], "600 K": [-535, -338, -164, -74], "900 K": [-610, -414, -232, -102]}, "c": {"300 K": [null, null, null, null], "600 K": [null, null, null, null], "900 K": [null, null, null, null]}}, "conductivity_over_relaxation_time_1e18_per_ohm_m_s": {"300 K": [0.056, 0.56, 5.4, 50], "600 K": [0.054, 0.54, 5.3, 50], "900 K": [0.053, 0.53, 5.2, 49]}, "conductivity_over_relaxation_time_by_axis_1e18_per_ohm_m_s": {"a": {"300 K": [0.084, 0.84, 8.1, 75], "600 K": [0.081, 0.81, 7.9, 75], "900 K": [0.079, 0.79, 7.8, 74]}, "c": {"300 K": [null, null, null, null], "600 K": [null, null, null, null], "900 K": [null, null, null, null]}}, "fermi_level_above_the_conduction_band_bottom_eV": {"300 K": [-0.08, -0.02, 0.1, 0.38], "600 K": [-0.21, -0.08, 0.08, 0.37], "900 K": [-0.35, -0.17, 0.03, 0.36]}, "conductivity_mass_in_electron_masses": {"300 K": [0.5, 0.5, 0.52, 0.56], "600 K": [0.52, 0.52, 0.53, 0.57], "900 K": [0.53, 0.54, 0.54, 0.57]}, "seebeck_mass_in_electron_masses": {"300 K": [0.71, 0.69, 0.57, 1.4], "600 K": [0.69, 0.69, 0.75, 1.3], "900 K": [0.82, 0.83, 0.91, 1.2]}, "highest_power_factor_over_relaxation_time_1e10_W_per_m_K2_s": {"300 K": 8.5, "600 K": 28, "900 K": 52}, "doping_at_that_power_factor_per_cm3": {"300 K": 8e+20, "600 K": 8e+20, "900 K": 8e+20}, "seebeck_coefficient_at_that_power_factor_microvolt_per_K": {"300 K": -46, "600 K": -86, "900 K": -114}, "with_a_coefficient_of_at_least_100_microvolt_per_K": {"highest_power_factor_over_relaxation_time_1e10_W_per_m_K2_s": {"300 K": 4.3, "600 K": 28}, "doping_at_that_power_factor_per_cm3": {"300 K": 3e+19, "600 K": 5e+20}, "seebeck_coefficient_at_that_power_factor_microvolt_per_K": {"300 K": -165, "600 K": -100}}, "gap_of_these_bands_eV": 2.21}, "ground_state": {"method": "r²SCAN", "program": "dft", "energy_above_hull_meV_per_atom": 0, "magnetic_order": "none"}, "notes_on_the_results": {"notes": ["The bands have a gap of 2.21 eV, against a gap of 2.21 eV without spin–orbit coupling.", "The sums count the calculated bands' states within 1.2 eV of the band edges, with BoltzTraP2's limit on the Fermi function's argument (fd._FD_XMAX) set to 60. For the second set, our script finds the mean squared velocity at each energy in bins of 0.005 meV, on up to eight randomly shifted k-meshes.", "BoltzTraP2 interpolated the bands from 341 k-points that symmetry leaves distinct, and misses further points near the edges by about 8 meV. The crystal's lattice planes lie up to 47.8 Å apart, so each k-point near a band edge was put on a line of 16 across the zone, at right angles to those planes. As a check, the sums were repeated with lines of half as many, and with a Fourier series that is smoother from one line to the next, each time with other random shifts. That changes the given tables of Seebeck coefficients and conductivities by 3% or less, with a coefficient's size taken as at least 86 μV/K and at most 500. Any that it changes by over 5%, or doesn't give, is null, as is an axis's coefficient wherever its conductivity is. So is any mass or power factor that rests on one, or itself changes by over 10%, or whose best doping isn't settled.", "The values without an axis are for grains of all orientations side by side. It can conduct under 5% as well along c as it does at best, so the coefficient there is of little use.", "The highest power factor is sought among the dopings of 10¹⁷ to 10²¹ per cm³ that give the coefficient the carriers' own sign, and leave the Fermi level within 0.5 eV of the gap. At 300 and 600 K its coefficient is under 100 μV/K in size, so the carriers' own conduction of heat would leave a poor thermoelectric."]}, "run_times": {"this_property": ["r²SCAN+SOC single point with band energies, 3 runs (38 atoms, 64 k-points): from 29 s (bands at 23 k-points) to 61 s (bands at 52 k-points) on 16 vCPUs (AMD EPYC), summing to 2.2 min.", "r²SCAN+SOC single point with band energies, 2 runs (38 atoms, 64 k-points): 5.7 min (bands at 145 k-points) and 24 min (bands at 146 k-points) on 16 vCPUs (Intel Xeon).", "BoltzTraP2, band interpolation and Boltzmann transport (38 atoms, 94 bands, 341 irreducible k-points): 18 min on 16 vCPUs (AMD EPYC).", "BoltzTraP2, band interpolation and Boltzmann transport, 2 runs (38 atoms, 94 bands): 3.4 min (177 irreducible k-points) and 13 min (341 irreducible k-points) on 4 vCPUs (AMD EPYC).", "Together these used 15 vCPU-hours."]}}